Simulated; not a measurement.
{"formula": "Sr2Mn2CmO7", "space_group": "I4mm", "property": "magnetic ground state among collinear orders", "method": {"name": "r²SCAN+U (U = 1.7 eV on Mn)", "program": "dft", "known_error": "On oxides and halides with a U in our tests, it told rightly whether a magnet has a net moment or is an antiferromagnet in 158 of 184, missed measured ordered moments by 0.3 μB on average, and gave an order to 10 of 11 that really have none."}, "notes": ["The moments are spins alone, and a site's is that within a sphere whose radius is about 0.4 of its atom's shortest bond.", "A label such as Mn1 counts that element's sites, in the structure's order.", "The values with spin–orbit coupling rest on a further run, with no atom moved and the spins started along c. All the others leave it out.", "The polarisation is averaged over about 0.1 eV.", "Nearly all the compounds of Cm from which the hull is built are copies of like elements' compounds, so a missing competing phase is likelier than usual."], "caution": "Some of these results are doubtful; see the notes after them.", "values": {"magnetic_order": "ferrimagnetic", "kind_of_order_is_decided_in_this_method": false, "net_moment_μB_per_formula_unit": 0.0, "site_moments_μB": {"Mn1": 3.04, "Mn2": 3.1, "Cm": -6.35, "O1": -0.04, "O3": -0.04}, "spin_polarisation_at_fermi_level_percent": 100, "whole_band_gap_of_the_insulating_spin_eV": 2.81, "with_spin_orbit": {"sizes_of_spin_moments_μB": {"Mn": 3.07, "Cm": 6.17}, "net_spin_moment_μB_per_formula_unit": 0.17}, "without_it_on_the_same_k_points": {"sizes_of_spin_moments_μB": {"Mn": 3.07, "Cm": 6.35}, "net_spin_moment_μB_per_formula_unit": 0.0}, "list_of_orders": [{"order": "the ground state's order (spins opposed in all of the Cm–Mn1 pairs at 3.22 Å, none of the Mn1–Mn2 pairs at 3.87 Å and all of the Cm–Mn2 pairs at 4.35 Å)", "energy_meV_per_magnetic_atom": -7.1}, {"order": "spins opposed in all of the Cm–Mn1 pairs at 3.22 Å, none of the Mn1–Mn2 pairs at 3.87 Å and none of the Cm–Mn2 pairs at 4.35 Å", "energy_meV_per_magnetic_atom": -6.0}, {"order": "parallel spins", "energy_meV_per_magnetic_atom": 0}]}, "structure": {"cell": {"a": 3.86, "c": 19.82}, "sites": [["Sr", "2a", 0, 0, 0], ["Sr", "2a", 0, 0, 0.1775], ["Mn", "2a", 0, 0, 0.3985], ["Mn", "2a", 0, 0, 0.5939], ["Cm", "2a", 0, 0, 0.8132], ["O", "2a", 0, 0, 0.2994], ["O", "2a", 0, 0, 0.4939], ["O", "2a", 0, 0, 0.6973], ["O", "4b", 0, 0.5, 0.0927], ["O", "4b", 0, 0.5, 0.3916]], "relaxed_in": "r²SCAN+U (U = 1.7 eV on Mn)", "starting_structure": "a guess, made by putting other elements into another crystal's structure, with its cell estimated from like compounds, by learned potentials and a fit to DFT's volumes"}, "ground_state": {"method": "r²SCAN+U", "program": "dft", "energy_above_hull_meV_per_atom": 6}, "notes_on_the_results": {"notes": ["Another order lies about as low in the rougher runs, and the net moment is small, so the kind of order isn't decided.", "By their coarse meshes of k-points, the list's energies can be several meV off.", "Spins are opposed in all of the Cm–Mn1 pairs at 3.21 Å and in none of the Cm–Cm pairs at 3.86 Å. The pairs that O bridges at over 140° are Mn–O–Mn at 3.86 Å (172 to 180°), all parallel; Cm–O–Mn at 4.35 Å (180°), all opposed; and Cm–O–Cm at 5.46 Å (169°), all parallel.", "This is the lowest state found from 17 collinear starts. The list's distances and energies, per Mn or Cm atom, are from rougher runs with fewer k-points, on the structure relaxed from parallel spins. With the two compared states relaxed and with the full k-points, this state lies 7.3 meV per Mn or Cm atom below parallel spins. The list leaves out further states, from +1.1 up.", "The Mn ions lie on a symmetry axis and, by a rough count from the net moment, may have their d level partly filled, and no run started from a Jahn–Teller distortion that alternates from ion to ion. So r²SCAN+U could have missed a gap that needs such a distortion, or an order of the orbitals or charges.", "The electrons with a U may settle in several states, and this is the lowest that a search found in this cell.", "It is a half-metal, with its gap in the spin of the negative moments.", "The crystal comes out as a metal with its U, which suits insulators: a U favours moments, and an order of charges or orbitals that would open a gap can be missed."]}}